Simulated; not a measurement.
{"formula": "La2AgInSe5", "space_group": "Cmc2_1", "property": "relaxed structure and formation energy", "method": {"name": "r²SCAN+rVV10", "program": "dft"}, "notes": ["A learned potential took the relaxation's first steps, and DFT finished it. No distortion of lower symmetry was looked for, except any that an order of spins or orbitals brings, so the crystal may be unstable against one.", "The hull is built from a list of measured and predicted phases of these elements, in the same method. Most of those were relaxed by a learned potential and then loosely by DFT, which in a few left the potential's cell as it was.", "In our tests the cohesive energies of 22 transition metals missed by 0.4 eV per atom on average, and a compound carries its elements' errors in proportion.", "A label such as La1 counts that element's sites, in the structure's order.", "r²SCAN+rVV10 puts Cu's and Ag's filled d levels too high, so such a compound's gap is typically 0.6 to 1.1 eV too narrow, and can close."], "values": {"formation_energy_eV_per_atom": -1.512, "energy_above_hull_meV_per_atom": 31, "cohesive_energy_eV_per_atom": 4.6, "band_gap_eV": 1.24, "gap_is_direct": true, "least_direct_gap_eV": 1.24, "density_g_per_cm3": 6.55, "volume_Å3_per_atom": 25.21, "magnetic_order": "none", "dimensions_of_bonding": 3, "is_polar": true, "nearest_neighbours_Å": {"Ag–Se": 2.59, "In–Se": 2.6, "La–Se": 3.06}, "neighbours": {"Ag": "5 Se (1 at 2.59, 2 at 2.82 and 2 at 2.96 Å) and 2 In at 3.25 Å", "La1 and La2": "8 Se at 3.06 to 3.31 Å [more Se from 4.12 Å]", "In": "5 Se at 2.60 to 2.88 Å and 2 Ag at 3.25 Å [InSe₅ trigonal bipyramid]", "Se1": "2 In at 2.60 Å (108° apart) and 2 La at 3.16 and 3.17 Å", "Se2 and Se3": "1 In at 2.65 to 2.88 Å, 2 Ag at 2.82 to 2.96 Å and 3 La at 3.07 to 3.31 Å", "Se4": "1 Ag at 2.59 Å and 4 La (2 at 3.06 and 2 at 3.12 Å)", "Se5": "1 In at 2.71 Å and 4 La (2 at 3.16 and 2 at 3.18 Å)"}, "shortest_distances_of_other_pairs_Å": {"Ag–La": 3.97}, "lowest_mixture_of_other_formulas": [{"formula": "La3InSe6", "space_group": "Pnnm", "share_of_atoms": 0.523, "formation_energy_eV_per_atom": -1.953, "structure_is_by_analogy": true}, {"formula": "AgInSe2", "space_group": "I-42d", "share_of_atoms": 0.235, "formation_energy_eV_per_atom": -0.499, "structure_is_from": "the Materials Project"}, {"formula": "La10Se19", "space_group": "P4_2/n", "share_of_atoms": 0.19, "formation_energy_eV_per_atom": -2.102, "structure_is_from": "the Materials Project"}, {"formula": "Ag", "share_of_atoms": 0.052}], "energy_above_that_mixture_meV_per_atom": 25}, "structure": {"cell": {"a": 4.212, "b": 18.125, "c": 11.885}, "sites": [["Ag", "4a", 0, 0.2256, 0], ["La", "4a", 0, 0.1151, 0.2939], ["La", "4a", 0, 0.1272, 0.6722], ["In", "4a", 0, 0.4095, 0.469], ["Se", "4a", 0, 0.031, 0.0597], ["Se", "4a", 0, 0.2966, 0.3279], ["Se", "4a", 0, 0.3048, 0.6509], ["Se", "4a", 0, 0.3682, 0.9857], ["Se", "4a", 0, 0.486, 0.2734]], "relaxed_in": "r²SCAN+rVV10", "before_relaxation": {"source": "a calculated one from the Alexandria database", "space_group": "Cmc2_1", "cell": {"a": 4.233, "b": 18.308, "c": 12.014}, "sites": [["Ag", "4a", 0, 0.2279, 0], ["La", "4a", 0, 0.1174, 0.2894], ["La", "4a", 0, 0.1262, 0.6677], ["In", "4a", 0, 0.4108, 0.4637], ["Se", "4a", 0, 0.0326, 0.0613], ["Se", "4a", 0, 0.2981, 0.3228], ["Se", "4a", 0, 0.3026, 0.6487], ["Se", "4a", 0, 0.3699, 0.9811], ["Se", "4a", 0, 0.4873, 0.2686]]}}, "notes_on_the_results": {"notes": ["Through its 5 Se, Ag shares edges with 2 Ag, 6 La and 2 In, and corners with 4 La. Through its 8 Se, each La shares faces with 3 La, edges with 3 Ag, 3 La and 2 In, and corners with 2 Ag, 4 La and 3 In. Through its 5 Se, In shares edges with 2 Ag and 4 La, and corners with 6 La and 2 In (In–Se–In 108°).", "The formation energy is relative to fcc Ag, double hcp La, fcc In and trigonal Se.", "The crystal lies 31 meV per atom above another structure of this formula, one built by analogy with a form of La₂CuInSe₅, in space group Pnma. That structure has a formation energy of −1.543 eV per atom and 25.2 Å³ per atom, and is listed with 36 atoms in its primitive cell. On its own mesh of k-points, that structure's gap is 1.1 eV in r²SCAN+rVV10.", "No moments survive from a start with parallel spins.", "The band gap is direct, at Γ."], "on_the_method": {"known_error": "On compounds with a large volume per atom in our tests, it missed measured formation enthalpies by 0.06 eV per atom and volumes by 1.7% on average. Its competing phases and elements may have used any of our builds. Put on one zero, their energies agreed within 0.13 meV per atom in nine of ten, but about one magnetic run in fifty ended in another state."}}, "run_times": {"relaxation_and_ground_state": ["The learned potential PET-MAD, first guess at the structure, which DFT may not use (18 atoms): 11 s on 4 vCPUs (Intel Xeon).", "r²SCAN+rVV10 single point (18 atoms, 24 k-points, spin-polarised): 1.9 min on 4 vCPUs (Intel Xeon).", "r²SCAN+rVV10 single point (18 atoms, 80 k-points): 14 s on 16 vCPUs (AMD EPYC).", "r²SCAN+rVV10 relaxation (18 atoms, 24 k-points, 6 steps): 42 s on 16 vCPUs (Intel Xeon).", "r²SCAN+rVV10 single point with band energies (18 atoms, 24 k-points, bands at 48 k-points): 12 s on 16 vCPUs (AMD EPYC).", "r²SCAN+rVV10 single point with band energies (18 atoms, 24 k-points, bands at 10 k-points): 62 s on 4 vCPUs (Intel Xeon).", "Together these used 31 vCPU-minutes."]}}